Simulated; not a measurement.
{"formula": "VFeB3", "space_group": "Cmcm", "property": "orbital make-up of the electronic states", "method": {"name": "r²SCAN, with Löwdin's projections of the states", "program": "our DFT code", "known_error": "In our tests on 61 crystals, our DFT code and VASP agreed within 0.05 eV on a centre and 1 point on a share nine times in ten, but another choice of orbitals often changes a share by 10 to 60% of itself, and typically moves a centre by 0.1 eV, or by 0.3 for an early metal's d and 0.7 for a metal's p."}, "notes": ["Our DFT code projects the states on free atoms' orbitals, made orthogonal by Löwdin's method, and our own script averages over energy, so counts and shares are approximate.", "A shell's centre is the mean energy of the middle 80% of its filled states, over all its element's atoms, and its marks are the means around their 10% and 90% points. Its count includes its share of the bonds, so a formally empty shell has one too.", "Energies are from the Fermi level, and states are counted down to −12 eV, or −17 for V 3d and B 2p. A shell may have gaps between its marks, so its centre is a mean and needn't be a level. Weight in a distant band can pull a mark far out, and the centre too.", "Densities of states are of both spins, and are converged to about 5%, except beside narrow peaks and in dips. Those at the Fermi level are averaged over about 0.1 eV, so beside a steep edge they take in its tail.", "The rest of the states lies in shells that aren't named, such as most elements' outer s, or in no orbital, as between the atoms. Most metals' empty p shells aren't projected on, so their neighbours' counts and shares take in part of that weight.", "The remaining notes are on the crystal's structure and ground state.", "r²SCAN can give a metal moments that are too large, or that the real one lacks, and can choose the wrong order."], "values": {"filled_shells": {"V 3d": {"electrons_per_atom": 3.9, "centre_eV": -3.31, "lower_mark_eV": -8.1, "upper_mark_eV": -0.5}, "Fe 3d": {"electrons_per_atom": 6.8, "centre_eV": -2.87, "lower_mark_eV": -5.7, "upper_mark_eV": -0.7}, "B 2p": {"electrons_per_atom": 2.6, "centre_eV": -5.98, "lower_mark_eV": -10.7, "upper_mark_eV": -2.9}}, "states_at_the_fermi_level_per_eV_per_atom": 0.36, "mean_states_per_eV_per_atom_in_ranges_from_the_fermi_level": {"−1.5 to 0 eV": 0.42, "−0.3 to 0 eV": 0.39, "0 to 0.3 eV": 0.37, "0 to 1.5 eV": 0.55}, "shares_at_the_fermi_level_percent": {"V 3d": 49, "Fe 3d": 41, "B 2p": 8, "the rest": 2}, "states_at_the_fermi_level_per_eV_per_atom_of_its_element": {"V 3d": 0.89, "Fe 3d": 0.75, "B 2p": 0.047}}, "structure": {"cell": {"a": 2.992, "b": 17.698, "c": 2.959}, "sites": [["V", "4c", 0, 0.0726, 0.25], ["Fe", "4c", 0, 0.7963, 0.25], ["B", "4c", 0, 0.3774, 0.25], ["B", "4c", 0, 0.4752, 0.25], ["B", "4c", 0, 0.6776, 0.25]], "relaxed_in": "r²SCAN", "starting_structure": "a calculated one from the Alexandria database"}, "ground_state": {"method": "r²SCAN", "program": "our DFT code", "energy_above_hull_meV_per_atom": 0, "magnetic_order": "antiferromagnetic"}, "notes_on_the_results": {"notes": ["Within 1.5 eV of the Fermi level the density of states, per eV and atom and averaged over about 0.1 eV, is highest (1.04) at +1.40 eV. Within 1.5 eV of the Fermi level it is lowest (0.27) at −0.40 eV."]}, "run_times": {"this_property": ["Our DFT code, r²SCAN single point with density of states (10 atoms, 12×12×12 k-mesh, 22×22×22 k-mesh for the density of states, spin-polarised): 2.8 min on 16 vCPUs (AMD EPYC)."]}}